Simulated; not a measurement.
{"formula": "NbO2", "space_group": "I4_1/a", "property": "point defect", "of": {"defect": "S on O's site", "site": ["O", "16f", 0.125, 0.0129, 0.2573]}, "method": {"name": "r²SCAN supercell at one k-point, searched from several starting structures in PBEsol, relaxed in VASP, given its energies by single points in our DFT code, corrected for its size, and set against HSE06's band edges, with VASP's changes of energy in a larger supercell of 192 atoms", "program": "VASP 6.6.1 for the supercells' structures, with our DFT code for their energies, our DFT code for the band edges and the permittivity, and pydefect 0.10.1 for the correction", "known_error": "This sort of defect wasn't checked systematically, but donors' levels deeper than 0.1 eV were 0.4 eV from measured ones on average, and anion vacancies' 0.6 eV; formation energies were 0.5 eV off for Schottky and Frenkel pairs, nearly all in halides, and a like calculation of neutral oxygen vacancies was 0.8 eV off; those tests had no larger supercell. All those tests but the oxygen vacancies' had VASP's energies for the supercells, and not our DFT code's. The cells weren't relaxed again in our DFT code, which would usually change the energies only slightly."}, "notes": ["O₂ is taken as no richer than at 1000 K and 1 bar, and all else is at 0 K.", "An electron that might trap itself beside it wasn't sought. Only the nearest neighbours are listed, so longer bonds may be left out. An element's sites are numbered in the order in which the structure lists them."], "caution": "Some of these results are doubtful; see the notes after them.", "values": {"host_band_gap_eV": 1.5, "stable_charges": [0], "further_charges_may_be_stable": true, "transition_levels": [], "formation_energy_with_fermi_level_at_valence_band_top_eV": {"0": 2.3}, "formation_energy_with_fermi_level_in_mid_gap_eV": null, "growth_for_these_energies": {"favours_the_defect": "most", "chemical_potentials_from_elements_at_0_K_eV": {"S": -1.38, "O": -3.54}, "in_equilibrium_with": ["solid Nb₁₂O₂₉ from the Materials Project", "solid Nb₂S₃ from our own calculations"]}}, "structure": {"origin_choice": 2, "cell": {"a": 13.728, "c": 5.99}, "sites": [["Nb", "16f", 0.114, 0.1245, 0.4736], ["Nb", "16f", 0.1251, 0.3845, 0.2205], ["O", "16f", 0.0127, 0.3743, 0.9899], ["O", "16f", 0.0258, 0.3757, 0.5031], ["O", "16f", 0.125, 0.0129, 0.2573], ["O", "16f", 0.125, 0.0239, 0.7486]], "relaxed_in": "r²SCAN", "starting_structure": "a measured one from the Crystallography Open Database"}, "ground_state": {"method": "r²SCAN", "program": "our DFT code", "energy_above_hull_meV_per_atom": 0, "magnetic_order": "none"}, "notes_on_the_results": {"notes": ["Charges from +2 to −2 were calculated, in a supercell of 96 atoms whose images lie 10.2 Å apart. There, at one mean-value k-point, away from Γ, VASP relaxed 100 defect structures with PBEsol, and then, with r²SCAN, the best at each charge that the defect held. A relaxation stops, often at its first step in the second functional, once it is predicted to gain under 4 meV more in the first or 8 meV in the second, and that gain is counted. One that runs out of steps may have up to 50 meV left. The size correction (after Kumagai and Oba) uses a static permittivity of 22 to 35 by axis. Each of three sites of O had its own search through the charges. The numbers here are for the site O3, on which the defect costs least in r²SCAN, to within 0.1 eV, in mid-gap. Of the four sites that O has, only three were calculated.", "Aligned by the mean electrostatic potential, HSE06's valence-band top lies 0.48 eV below r²SCAN's, and its conduction-band bottom 0.33 eV above r²SCAN's, whose gap is 0.70 eV with the supercell's settings. Unless it is said below, a deep level stays put while those edges move, so its depth changes by that edge's shift.", "The formation energies and levels are from single points in our DFT code with r²SCAN, at the same k-point, on the structures that VASP relaxed: the perfect cell's and the defect's at charges of +2, +1 and 0, and also as the trapped hole distorts it. The elements' energies are our DFT code's too, as the chemical potentials are. The structures, the spins, the orbitals that decide which states count and the changes in the larger supercell are VASP's. So are r²SCAN's own gap and band edges above. Any other structure's energy is VASP's, plus the two codes' difference at the nearest of those charges.", "With r²SCAN, VASP also relaxed the states that are stable or nearly so in a larger supercell, of 192 atoms whose images lie 13.2 Å apart, and corrected them likewise. That changed their energies by +0.17 eV at +2, +0.19 eV at +1, +0.34 eV at +1 with the hole trapped and +0.22 eV at 0. The results include those changes, while the structures and any other state's energy are the first cell's. Counting from the valence-band top, the first cell alone gave (+2/0) at 0.84 eV. Not all of that is settled. A still larger cell might move the formation energy by up to as much again, either way.", "At a charge of 0, it has 3 Nb at 2.36 to 2.41 Å and 2 O at 2.85 Å, where O had 3 Nb at 2.01 to 2.06 Å and 1 O at 2.86 Å. At a charge of +2, it has 3 Nb at 2.34 to 2.40 Å and 1 O at 2.82 Å, where O had 3 Nb at 2.01 to 2.06 Å and 1 O at 2.86 Å.", "Not every starting structure settled in the search for a distortion that traps a hole at a charge of 0, so a lower state at a charge of +1 may have been missed.", "The levels on the other sites are only for information, and are from r²SCAN's energies in the first supercell, counted from HSE06's valence-band top. On O4 it costs 0.06 eV less in mid-gap, and has (+4/+2) unsettled at 0.77 eV; (+2/0) at 0.89 eV. On O1 it costs 0.09 eV more in mid-gap, and has (+2/0) unsettled at 0.80 eV, though that isn't settled. On O1 the levels aren't settled, since the perfect crystal itself gains by the distortion that the defect sets off. So a lower state on another site may have been missed.", "These further numbers aren't settled. The distortion that traps the hole costs 0.27 eV, so that its light would peak at 0.88 eV. At a charge of +1 the search for a trapped hole found one that is bound by 0.44 eV, but its level reached the gap's other edge, where this method can't follow it. The distortion that traps the hole costs 0.35 eV, so that its light would peak at 0.71 eV.", "At a charge of +2, but for the move of the valence-band top to HSE06's, holes are bound hardly more deeply than in the perfect crystal, if at all, and may lie on the host. So that charge isn't counted. Whether a charge more positive than 0 is stable isn't known, since that turns on an energy that this method can't give.", "These numbers aren't settled, and are only for information. With the Fermi level at the valence-band top, the formation energy came out at 0.56 eV at a charge of +2 and 1.95 eV at +1. Counted from the valence-band top, the runs put the level (+2/0) at 0.87 eV. In mid-gap the formation energy came out at 2.06 eV.", "Another form of this crystal is 3 meV per atom lower, so this one may be unstable to a distortion that this supercell can't hold.", "The remaining notes are on the crystal's structure and ground state.", "At its size, the gap in r²SCAN is typically 20 to 40% too narrow, by our tests, and can be under half the real one."]}, "run_times": {"this_property": ["Our DFT code, r²SCAN single point, 6 runs: from 17 s (48 atoms, 24 k-points) to 2.0 min (96 atoms, 1 k-point, spin-polarised, charged cell) on 4 vCPUs, summing to 5.7 min.", "Our DFT code, HSE06 single point with band energies, 2 runs (48 atoms, 24 k-points): 2.1 min (bands at 1 k-point) and 3.0 min (bands at 2 k-points) on 32 vCPUs (AMD EPYC).", "Our DFT code, r²SCAN single point with band energies (48 atoms, 45 k-points, bands at 4 k-points): 8 s on 16 vCPUs (AMD EPYC).", "Our DFT code, r²SCAN single point with band energies (48 atoms, 45 k-points, bands at 12 k-points): 2.8 min on 4 vCPUs (Intel Xeon).", "Our DFT code, r²SCAN DFPT Γ-point phonons, permittivity and Born charges with their ground state (48 atoms, 81 k-points, 81-point k-mesh for the density and further k-points of its own for the field's response): 5.2 min on 16 vCPUs (AMD EPYC 9R45).", "pydefect, finite-size charge corrections, 124 runs: 2 to 5 s each on 4 vCPUs, summing to 5.1 min.", "Its runs, timed or not, include those on the perfect crystal, and any on an element, but not those behind its hull of competing phases."]}}